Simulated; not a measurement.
{"formula": "MnPt2Cu3", "space_group": "Fddd", "property": "altermagnetism and spin splitting", "method": {"name": "r²SCAN", "program": "dft", "known_error": "Its classing of a given order agreed with a second analysis for all 137 antiferromagnets in our tests, so it is as sure as the calculated order and structure."}, "notes": ["In the calculated order, spins are opposed in half of the Mn–Mn pairs at 4.58 Å and in all at 4.65 Å. The real crystal's pattern can be another.", "The values leave out spin–orbit coupling.", "The remaining notes are on the crystal's structure and ground state.", "r²SCAN can give a metal moments that are too large, or that the real one lacks, and can choose the wrong order."], "caution": "The crystal's structure or ground state is in some doubt; see the notes after the results.", "structure": {"origin_choice": 2, "cell": {"a": 5.287, "b": 7.663, "c": 15.791}, "sites": [["Mn", "8a", 0.125, 0.125, 0.125], ["Pt", "16g", 0.125, 0.125, 0.2978], ["Cu", "8b", 0.125, 0.125, 0.625], ["Cu", "16g", 0.125, 0.125, 0.4637]], "relaxed_in": "r²SCAN", "starting_structure": "a calculated one from the Alexandria database"}, "values": {"is_altermagnet": false, "largest_spin_moment_within_a_sphere_μB": 3.88}, "ground_state": {"method": "r²SCAN", "program": "dft", "energy_above_hull_meV_per_atom": 72, "magnetic_order": "antiferromagnetic"}, "notes_on_the_results": {"notes": ["It isn't an altermagnet, since a translation takes one spin's atoms to the other's, which makes the two spins' bands the same at every k-point. None of the orders that were searched is one.", "The remaining notes are on the crystal's structure and ground state.", "In its magnetic order, a distortion strains the crystal by up to 0.3%, which is averaged out in the structure that is given."]}}